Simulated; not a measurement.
{"formula": "SrMg2S3", "space_group": "P-3m1", "property": "point defect", "of": {"defect": "N on S's site", "site": ["S", "2d", "1/3", "2/3", 0.8029]}, "method": {"name": "HSE06 supercell at one k-point, with the atoms held where r²SCAN left them after a search in PBEsol, and corrected for its size", "program": "VASP 6.6.1, with our DFT code for the band gap and the permittivities, and pydefect 0.10.1 for the correction"}, "notes": ["The remaining notes are on the crystal's structure and ground state.", "The gap in r²SCAN is typically 20 to 30% too narrow, by our tests."], "caution": "Some of these results are doubtful; see the notes after them.", "values": {"host_band_gap_eV": 3.54, "stable_charges": null, "transition_levels": [{"charges": "+3/+2", "above_valence_band_eV": 0.14, "below_conduction_band_eV": 3.4}, {"charges": "+2/0", "above_valence_band_eV": null, "below_conduction_band_eV": null}, {"charges": "0/-1", "above_valence_band_eV": 0.99, "below_conduction_band_eV": 2.54}]}, "structure": {"cell": {"a": 3.875, "c": 9.542}, "sites": [["Sr", "1a", 0, 0, 0], ["Mg", "2d", "1/3", "2/3", 0.3461], ["S", "1b", 0, 0, 0.5], ["S", "2d", "1/3", "2/3", 0.8029]], "relaxed_in": "r²SCAN", "starting_structure": "a calculated one from the Open Quantum Materials Database"}, "ground_state": {"method": "r²SCAN", "program": "our DFT code", "energy_above_hull_meV_per_atom": 76, "magnetic_order": "none"}, "notes_on_the_results": {"notes": ["Charges from +3 to −1 were calculated, in a supercell of 54 atoms whose images lie 11.6 Å apart. There, at one mean-value k-point, away from Γ, VASP relaxed 22 defect structures with PBEsol, and then, with r²SCAN, the best at each charge that the defect held. A relaxation stops, often at its first step in the second functional, once it is predicted to gain under 4 meV more in the first or 8 meV in the second, and that gain is counted. One that runs out of steps may have up to 50 meV left. The size correction (after Kumagai and Oba) uses a static permittivity of 13.7 to 15.2 by axis. Of two sites it is on the one that is lowest at a charge of −1, by 0.12 eV in PBEsol. Its other charges were started only there, and on another site its levels may differ.", "VASP then ran HSE06 on five of the defect's structures and on the perfect cell, with the atoms held. Those are the states that were stable in r²SCAN or might become so, and the hybrid hasn't tested any other charge. The valence-band top is the perfect cell's highest level, moved by r²SCAN's step from its k-point to the true top, and the gap of 3.5 eV is HSE06's by our DFT code.", "The study in r²SCAN has these doubts. The closed shell at a charge of +1 came out unstable beside a stable open one, from whose structure it wasn't started. So a lower form or spin of it may have been missed, and its energy and levels aren't settled. The hybrid ran only on its structures, so a level beside a charge of +1 isn't settled here either.", "As the Fermi level rises through the gap, the defect's charge seems to go from +3 to +2, then 0, then −1. (+3/+2) lies 0.14 eV above the valence-band top and 3.40 eV below the conduction-band bottom. (+2/0) isn't settled, and came out 0.88 eV above the valence-band top and 2.65 eV below the conduction-band bottom. It takes more than one electron at once (negative U), and there the charge +1 lies 0.15 eV higher. (0/−1) lies 0.99 eV above the valence-band top and 2.54 eV below the conduction-band bottom.", "Counting from the valence-band top, the study from r²SCAN's energies, in the same gap, has (+3/+2) at 0.24 eV; (+2/0) at 0.78 eV; (0/−1) at 1.04 eV. Not all of that study's levels are settled.", "At a charge of −1, it has 3 Mg at 2.20 Å and 3 Sr at 2.68 Å, where S had 3 Mg at 2.65 Å and 3 Sr at 2.92 Å. At a charge of 0, with one unpaired electron and 85% of the atoms' spin on one N, it has 2 Mg at 2.24 Å and 3 Sr at 2.57 to 2.82 Å, where S had 3 Mg at 2.65 Å and 3 Sr at 2.92 Å (of which 1 Mg is now 3.26 Å away), and lies 0.3 Å off the site. At a charge of +2, with one unpaired electron and 73% of the atoms' spin on one N, it has 1 S at 1.68 Å and 2 Mg at 2.13 Å, where S had 3 Mg at 2.65 Å and 3 Sr at 2.92 Å (of which 3 Sr are now 3.81 to 5.05 Å away and 1 Mg is now 3.88 Å away), and lies 2.3 Å off the site. At a charge of +3, with two unpaired electrons and 85% of the atoms' spin on one N and one S, it has 1 S at 1.59 Å and 2 Mg at 2.26 Å, where S had 3 Mg at 2.65 Å and 3 Sr at 2.92 Å (of which 3 Sr are now 3.79 to 5.05 Å away and 1 Mg is now 3.89 Å away), and lies 2.3 Å off the site.", "At a charge of +3, HSE06 leaves a force of 0.9 eV/Å, net of any in the perfect cell, on an atom, so that state might gain up to some tenths of an eV by relaxing.", "That near the valence-band top, and at so high a charge, (+3/+2) may not lie in the gap at all, given the error of the correction for the cell's size.", "Each charge's spin was chosen at a k-point that splits degenerate levels, and in PBEsol unless another came close there, so a higher one may be the true one. At a charge of +2 and +3 it has moved so far that it is really an interstitial beside a vacancy. Only the nearest neighbours are listed, so longer bonds may be left out.", "HSE06 often makes so wide a gap too narrow, by a few tenths of an eV or, in the widest, by over 2 eV, so levels may lie further from one edge or both than is given, and one just inside the true gap may be missed."], "on_the_method": {"known_error": "Only two deep acceptors' levels were checked, which were 0.06 and 0.13 eV deeper than measured."}}, "run_times": {"this_property": ["Our DFT code, r²SCAN single point (6 atoms, 72 k-points): 7 s on 4 vCPUs (Intel Xeon).", "Our DFT code, HSE06 single point with band energies (6 atoms, 50 k-points, bands at 2 k-points): 9 s on 16 vCPUs (AMD EPYC).", "Our DFT code, r²SCAN single point with band energies (6 atoms, 144 k-points, bands at 4 k-points): 8 s on 4 vCPUs (Intel Xeon).", "Our DFT code, r²SCAN DFPT Γ-point phonons, permittivity and Born charges with their ground state (6 atoms, 72 k-points, further k-points of its own for the field's response): 21 s on 4 vCPUs (Intel Xeon).", "pydefect, finite-size charge corrections, 28 runs: 2 to 3 s each on 4 vCPUs, summing to 73 s.", "Its runs, timed or not, include those on the perfect crystal, and the semilocal search for the defect's structures."]}}